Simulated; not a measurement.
{"material": "amorphous SiO₂/largely crystalline HfO₂ with an oxide layer of 75% Ti and 25% Sn", "family": "dipole layers between amorphous silica and largely crystalline hafnia", "design": {"dopant": "Sn", "codopant": "Ti", "share": 75}, "added_cations_1e14_per_cm2": {"Sn": 1.81, "Ti": 5.44}, "method": "Learned potentials made this structure. NEP89 quenched the two films, and PET-MAD relaxed them, and then, with every mass set to 25 u, melted the middle of the stack at 5000 K, held it at 3200 K for 4.5 ps, cooled it to 1400 K in 9 ps and then to 100 K, and relaxed it. r²SCAN at 500 eV (PAW, Γ point, dipole correction) then relaxed it for up to 12 steps, towards 0.12 eV/Å. Atoms tagged 0 stayed where the potentials put them, and those tagged 2 moved as one body. The undoped stacks' and crystalline oxides' values were calculated beforehand in the DFT code, with the same PAW files. A threshold shift is the vacuum step of a blank, which is the same stack with a layer of HfO₂, less this stack's.", "check_against_measurements": "This method missed its check: for six elements, differences between mean shifts were 0.32 V off, where 0.25 was allowed and predicting no change gives 0.44. That supports a large change's direction, and not its size. The other quantities are unchecked. No measured shift was compared for Sn. Measured with Ti alone, in other stacks: about +0.25 V for 1 nm of its oxide (Maeng et al., Applied Physics Letters 96, 082905, 2010).", "limits": "There is no silicon channel, gate metal or fixed charge, and the layer was put at the interface by hand. The potentials have no explicit long-range electrostatics. PET-MAD's energies favour large dipoles more than r²SCAN's do, so it probably exaggerates differences between layers. The slab's free faces can set its gap. The melt's height is fixed by an assumed volume for each oxide, which the added thickness mostly repeats.", "note": "This is one small glass. Its step scatters from glass to glass by 0.6 to 1.2 V, depending on the layer, so only the mean of many is a prediction. A state's shares are as the DFT code divides it among the atoms, and another division would give other shares.", "zero_of_the_shifts": "The blank only adds HfO₂ to HfO₂, which should shift nothing, yet its vacuum step lies 0.26 ± 0.05 V from that of the stack with no layer, for an unknown cause. So the zero of these shifts is unsure by about that much, and those from the blank were mostly more negative than the measured ones. This layer's mean shift is negative from the blank and positive from the stack with no layer, so the calculation doesn't show which way it moves a threshold.", "threshold_shift_of_all_cells_V": {"mean": -0.15, "standard_error": 0.065, "cells": 123, "mean_from_the_stack_with_no_layer": 0.126}, "r2SCAN": {"vacuum_step_hafnia_less_silica_eV": -1.725, "slab_gap_eV": 3.435, "highest_filled_state_shares": {"O": 0.95, "Si": 0.0, "Hf": 0.04, "Sn": 0.0, "Ti": 0.0}, "lowest_empty_state_shares": {"O": 0.27, "Si": 0.01, "Hf": 0.02, "Sn": 0.08, "Ti": 0.62}, "threshold_shift_V": -0.171, "largest_force_left_eV_per_angstrom": 0.071, "dopants": {"Sn": {"effective_coordination_number": 5.26, "oxygen_bond_angstrom": 2.032, "share_of_its_oxygens_on_Si": 0.45, "share_of_its_oxygens_on_Hf": 0.27}, "Ti": {"effective_coordination_number": 4.47, "oxygen_bond_angstrom": 1.877, "share_of_its_oxygens_on_Si": 0.38, "share_of_its_oxygens_on_Hf": 0.5}}, "Si_O_Si_bridges": 41, "oxygens_on_one_Si": 14, "O_O_bonds": 0}, "structure_from_the_learned_potentials": {"cell_angstrom": [10.5, 10.5, 29.0], "elements": "O O O O Si Si O Si Si Si Si O O Si O O O O Si O O O Si O O O Si Si O Si Si Si Si O O O O Si O O O Si O Si O O O O Si O O O O O O Si Si O Si O O O O O Si O O O O Si O O Hf O O O O O O O O O O O O O O Hf O Hf O Hf O O Hf O O O O O Hf Hf O Hf O O O O O Hf O Hf Hf Hf O Hf O Hf O Hf O O O O O O Hf Hf Hf O Hf O O O Hf Hf Hf O O O O Hf Hf O O O Sn O Ti O O O O Sn Ti Ti O O Ti O Ti O O O O O Ti O", "tags": "111001101011111101001001001001000101011101111011100000110100111010100101112111121122211222112212121121212222222112221212121211122212112121121112111111111111111111111111", "positions_angstrom": [[1.446, 4.858, 11.288], [9.05, 7.66, 11.272], [4.085, 3.904, 13.994], [1.158, 9.436, 7.273], [10.282, 9.322, 8.08], [7.77, 5.643, 14.554], [1.601, 2.677, 9.899], [3.871, 9.848, 6.588], [2.155, 1.806, 11.153], [7.702, 5.45, 6.539], [3.947, 0.152, 9.462], [3.012, 0.37, 14.467], [1.305, 7.966, 11.459], [7.521, 7.432, 11.846], [3.581, 8.911, 12.528], [7.531, 6.587, 15.898], [6.388, 6.367, 6.34], [6.852, 8.922, 12.005], [8.786, 3.986, 8.932], [4.925, 8.612, 6.418], [10.249, 4.51, 9.318], [4.45, 1.598, 8.909], [5.206, 7.167, 7.101], [1.052, 1.508, 12.285], [5.641, 7.363, 8.666], [8.546, 9.056, 5.5], [2.867, 7.587, 11.859], [4.771, 2.083, 7.396], [7.656, 3.997, 5.805], [1.279, 4.281, 9.798], [1.164, 9.407, 5.662], [3.706, 4.853, 7.996], [9.131, 0.048, 5.903], [4.763, 5.042, 9.283], [3.899, 6.18, 7.06], [7.953, 3.414, 10.199], [9.299, 10.493, 7.532], [7.657, 2.289, 11.326], [5.243, 0.553, 12.534], [3.819, 7.161, 10.593], [9.624, 7.906, 7.619], [6.113, 10.239, 11.411], [1.258, 4.404, 14.439], [10.095, 0.94, 12.744], [5.132, 9.842, 10.191], [0.422, 7.996, 5.254], [2.763, 0.444, 10.532], [6.467, 6.537, 10.956], [5.172, 6.508, 9.947], [3.931, 3.467, 7.164], [6.352, 2.299, 7.264], [4.395, 0.877, 6.353], [0.125, 0.099, 5.196], [2.744, 9.601, 5.403], [0.354, 4.683, 17.462], [3.56, 9.349, 14.089], [9.46, 7.758, 5.983], [7.162, 0.827, 10.797], [7.792, 2.586, 6.61], [8.871, 6.288, 5.763], [3.0, 6.411, 12.945], [3.288, 2.697, 11.981], [7.673, 6.635, 13.266], [8.246, 1.367, 5.62], [2.764, 0.627, 16.061], [8.867, 2.793, 7.821], [9.046, 1.976, 12.071], [2.251, 5.004, 8.695], [7.91, 5.144, 8.145], [10.354, 8.676, 11.171], [3.472, 9.816, 8.176], [10.437, 9.326, 9.677], [1.364, 2.843, 17.828], [3.183, 9.724, 20.123], [1.472, 9.498, 23.801], [2.306, 8.429, 14.634], [9.894, 9.504, 16.047], [8.438, 6.132, 20.187], [3.186, 5.957, 20.135], [6.714, 6.0, 23.804], [0.708, 7.896, 18.027], [1.777, 6.439, 16.269], [1.786, 7.748, 21.984], [9.53, 9.503, 23.752], [9.526, 6.007, 23.759], [10.204, 2.2, 16.794], [1.292, 0.917, 18.63], [5.567, 0.75, 23.373], [4.317, 4.257, 21.791], [8.159, 6.004, 22.282], [5.64, 9.444, 19.968], [4.67, 7.571, 19.672], [4.317, 0.75, 21.786], [7.042, 4.252, 21.988], [6.514, 5.732, 17.619], [7.041, 0.752, 21.988], [7.28, 9.462, 16.384], [4.273, 6.01, 23.749], [8.07, 4.366, 18.142], [9.787, 0.998, 14.32], [5.571, 4.252, 23.376], [4.625, 0.763, 19.71], [7.041, 7.752, 21.991], [4.303, 4.061, 19.65], [1.79, 0.75, 21.984], [9.569, 0.752, 21.798], [9.528, 2.502, 23.753], [6.716, 9.502, 23.804], [1.787, 4.254, 21.978], [2.905, 9.5, 22.268], [4.274, 9.503, 23.741], [10.044, 0.968, 19.748], [1.871, 9.476, 18.639], [0.324, 0.75, 23.379], [9.568, 4.254, 21.799], [5.566, 7.751, 23.377], [0.365, 9.504, 19.981], [0.325, 4.251, 23.38], [5.591, 5.645, 19.433], [0.322, 7.749, 23.382], [8.636, 7.91, 18.008], [1.471, 5.997, 23.802], [8.36, 9.313, 20.211], [1.471, 2.504, 23.795], [2.879, 4.261, 18.187], [4.94, 5.654, 16.363], [7.263, 2.412, 18.286], [2.907, 6.002, 22.271], [8.157, 9.502, 22.28], [4.274, 2.502, 23.74], [9.5, 4.461, 19.614], [6.715, 2.501, 23.8], [1.794, 9.912, 16.607], [5.74, 2.536, 19.742], [8.159, 2.501, 22.279], [9.784, 7.736, 19.714], [2.906, 2.503, 22.266], [6.132, 0.631, 18.178], [0.349, 2.918, 19.637], [9.569, 7.749, 21.798], [0.44, 5.989, 19.729], [1.928, 6.108, 18.335], [7.184, 9.411, 18.618], [4.316, 7.75, 21.788], [7.528, 1.621, 16.235], [10.046, 9.896, 12.207], [5.808, 0.326, 15.981], [4.036, 0.36, 17.091], [0.264, 5.287, 15.594], [3.235, 2.334, 20.098], [5.754, 3.587, 17.388], [6.098, 7.696, 18.198], [6.625, 4.506, 14.662], [2.51, 4.526, 12.924], [1.1, 8.164, 15.919], [4.957, 2.263, 13.111], [8.426, 2.526, 20.072], [5.288, 1.977, 14.929], [9.262, 0.917, 16.093], [3.21, 7.789, 18.342], [8.631, 8.194, 16.22], [9.155, 4.868, 14.784], [8.727, 0.589, 18.28], [4.993, 9.327, 14.848], [10.093, 7.16, 15.339], [2.382, 2.152, 16.269], [5.14, 4.069, 15.566], [6.452, 2.87, 12.282]]}, "structure_after_r2SCAN": {"cell_angstrom": [10.5, 10.5, 29.0], "elements": "O O O O Si Si O Si Si Si Si O O Si O O O O Si O O O Si O O O Si Si O Si Si Si Si O O O O Si O O O Si O Si O O O O Si O O O O O O Si Si O Si O O O O O Si O O O O Si O O Hf O O O O O O O O O O O O O O Hf O Hf O Hf O O Hf O O O O O Hf Hf O Hf O O O O O Hf O Hf Hf Hf O Hf O Hf O Hf O O O O O O Hf Hf Hf O Hf O O O Hf Hf Hf O O O O Hf Hf O O O Sn O Ti O O O O Sn Ti Ti O O Ti O Ti O O O O O Ti O", "tags": "111001101011111101001001001001000101011101111011100000110100111010100101112111121122211222112212121121212222222112221212121211122212112121121112111111111111111111111111", "positions_angstrom": [[1.448, 4.832, 11.272], [9.097, 7.627, 11.17], [4.202, 3.962, 13.867], [1.158, 9.436, 7.273], [10.282, 9.322, 8.08], [7.904, 5.692, 14.437], [1.614, 2.665, 9.856], [3.871, 9.848, 6.588], [2.16, 1.791, 11.108], [7.702, 5.45, 6.539], [3.96, 0.148, 9.447], [3.168, 0.442, 14.296], [1.339, 7.983, 11.44], [7.568, 7.446, 11.751], [3.698, 8.895, 12.415], [7.704, 6.614, 15.797], [6.388, 6.367, 6.34], [6.943, 8.95, 11.888], [8.786, 3.986, 8.932], [4.925, 8.612, 6.418], [10.253, 4.499, 9.31], [4.45, 1.598, 8.909], [5.206, 7.167, 7.101], [1.035, 1.478, 12.206], [5.641, 7.363, 8.666], [8.546, 9.056, 5.5], [2.9, 7.587, 11.813], [4.771, 2.083, 7.396], [7.656, 3.997, 5.805], [1.281, 4.266, 9.777], [1.164, 9.407, 5.662], [3.706, 4.853, 7.996], [9.131, 0.048, 5.903], [4.785, 5.018, 9.265], [3.899, 6.18, 7.06], [7.958, 3.448, 10.2], [9.299, 10.493, 7.532], [7.645, 2.284, 11.268], [5.315, 0.526, 12.472], [3.811, 7.105, 10.545], [9.624, 7.906, 7.619], [6.159, 10.244, 11.312], [1.382, 4.375, 14.4], [10.093, 0.912, 12.674], [5.154, 9.817, 10.132], [0.422, 7.996, 5.254], [2.787, 0.427, 10.525], [6.479, 6.53, 10.933], [5.184, 6.485, 9.926], [3.931, 3.467, 7.164], [6.352, 2.299, 7.264], [4.395, 0.877, 6.353], [0.125, 0.099, 5.196], [2.744, 9.601, 5.403], [0.467, 4.769, 17.316], [3.706, 9.403, 13.951], [9.46, 7.758, 5.983], [7.15, 0.86, 10.66], [7.792, 2.586, 6.61], [8.871, 6.288, 5.763], [3.014, 6.419, 12.911], [3.284, 2.677, 11.949], [7.744, 6.717, 13.196], [8.246, 1.367, 5.62], [2.894, 0.7, 15.891], [8.867, 2.793, 7.821], [9.012, 1.92, 12.022], [2.251, 5.004, 8.695], [7.91, 5.144, 8.145], [10.381, 8.664, 11.136], [3.472, 9.816, 8.176], [10.467, 9.354, 9.669], [1.478, 2.917, 17.647], [3.344, 9.788, 19.943], [1.638, 9.569, 23.628], [2.434, 8.508, 14.488], [10.055, 9.559, 15.953], [8.591, 6.206, 20.012], [3.333, 6.029, 19.957], [6.88, 6.07, 23.631], [0.859, 7.968, 17.868], [1.91, 6.502, 16.103], [1.952, 7.818, 21.812], [9.696, 9.574, 23.579], [9.692, 6.078, 23.586], [10.256, 2.296, 16.695], [1.423, 0.991, 18.446], [5.733, 0.821, 23.2], [4.483, 4.328, 21.618], [8.325, 6.074, 22.109], [5.806, 9.52, 19.818], [4.808, 7.662, 19.498], [4.483, 0.821, 21.613], [7.208, 4.323, 21.816], [6.658, 5.804, 17.481], [7.207, 0.822, 21.815], [7.444, 9.557, 16.2], [4.439, 6.081, 23.576], [8.208, 4.439, 17.983], [9.841, 1.012, 14.251], [5.737, 4.322, 23.203], [4.784, 0.836, 19.55], [7.207, 7.823, 21.818], [4.449, 4.136, 19.47], [1.956, 0.821, 21.811], [9.735, 0.822, 21.625], [9.694, 2.572, 23.58], [6.882, 9.573, 23.631], [1.953, 4.325, 21.806], [3.071, 9.57, 22.095], [4.44, 9.573, 23.568], [10.188, 1.036, 19.574], [2.017, 9.556, 18.476], [0.49, 0.82, 23.206], [9.734, 4.325, 21.626], [5.732, 7.822, 23.204], [0.524, 9.581, 19.824], [0.491, 4.321, 23.207], [5.729, 5.732, 19.283], [0.488, 7.819, 23.21], [8.783, 7.978, 17.84], [1.637, 6.067, 23.63], [8.516, 9.375, 20.042], [1.637, 2.574, 23.622], [3.005, 4.324, 18.014], [5.078, 5.752, 16.2], [7.395, 2.507, 18.116], [3.073, 6.072, 22.098], [8.323, 9.572, 22.107], [4.44, 2.573, 23.567], [9.658, 4.537, 19.443], [6.881, 2.572, 23.627], [1.957, 9.973, 16.442], [5.893, 2.609, 19.578], [8.325, 2.572, 22.106], [9.94, 7.813, 19.544], [3.072, 2.574, 22.093], [6.273, 0.693, 18.022], [0.505, 2.991, 19.472], [9.735, 7.819, 21.625], [0.592, 6.062, 19.562], [2.08, 6.18, 18.167], [7.334, 9.472, 18.459], [4.482, 7.821, 21.615], [7.625, 1.699, 16.107], [10.029, 9.852, 12.198], [5.933, 0.39, 15.857], [4.157, 0.478, 16.941], [0.383, 5.356, 15.462], [3.394, 2.408, 19.93], [5.869, 3.705, 17.272], [6.23, 7.778, 18.027], [6.771, 4.546, 14.539], [2.575, 4.528, 12.852], [1.232, 8.23, 15.769], [4.971, 2.238, 13.038], [8.581, 2.582, 19.888], [5.377, 2.038, 14.838], [9.354, 0.957, 16.02], [3.355, 7.864, 18.166], [8.778, 8.263, 16.05], [9.305, 4.931, 14.592], [8.87, 0.61, 18.116], [5.116, 9.377, 14.755], [10.226, 7.236, 15.18], [2.45, 2.206, 16.074], [5.256, 4.17, 15.424], [6.445, 2.869, 12.216]]}, "run_times": ["melt and quench of 2 cells with the learned potential PET-MAD, 64 runs (168 atoms): 2,200 to 5,316 s each on 4 vCPUs (AMD EPYC, Intel Xeon).", "r²SCAN relaxation, 128 runs (168 atoms): 105 to 1,274 s each on 16 vCPUs (AMD EPYC, Intel Xeon).", "HSE06 single point, 4 runs (168 atoms): 670 to 1,073 s each on 16 vCPUs (AMD EPYC, Intel Xeon)."]}